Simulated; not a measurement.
{"formula": "KCN7", "space_group": "P2_1/c", "property": "band gap", "method": {"name": "HSE06, without phonons or spin–orbit coupling, but for the values that name the coupling", "program": "dft"}, "notes": ["HSE06's band edges were sought on its k-mesh, at points where the ground state's bands lie at or near their edges, and where its own levels pointed to a narrower gap. So a place that symmetry doesn't fix is usually taken from those bands, and is only rough.", "Coordinates of k are in the reciprocal axes of the conventional cell."], "structure": {"cell": {"a": 9.837, "b": 6.322, "c": 8.561, "beta": 95.66}, "sites": [["K", "4e", 0.1701, 0.233, 0.0749], ["C", "4e", 0.2828, 0.6874, 0.2598], ["N", "4e", 0.1141, 0.7239, 0.3905], ["N", "4e", 0.1613, 0.5875, 0.8616], ["N", "4e", 0.1896, 0.5756, 0.3271], ["N", "4e", 0.2696, 0.6046, 0.7779], ["N", "4e", 0.3795, 0.584, 0.1795], ["N", "4e", 0.4603, 0.2331, 0.956], ["N", "4e", 0.4595, 0.6926, 0.112]], "relaxed_in": "r²SCAN", "starting_structure": "a measured one from the Crystallography Open Database"}, "values": {"band_gap_eV": 4.62, "gap_type": "indirect, but nearly direct", "valence_top_at": "near k = (0.18, 0.03, 0.4)", "conduction_bottom_at": "zone-boundary point k = (0.5, 0, 0)", "least_direct_gap_eV": 4.64, "least_direct_gap_at": "Γ", "band_gap_with_spin_orbit_eV": 4.62}, "ground_state": {"method": "r²SCAN", "program": "dft", "energy_above_hull_meV_per_atom": 384, "band_gap_eV": 3.65, "magnetic_order": "none"}, "notes_on_the_results": {"notes": ["Spin–orbit coupling doesn't change the gap in r²SCAN on this structure, and so is taken not to change HSE06's."], "on_the_method": {"known_error": "In our tests on crystals other than halides to which it gave 4 to 6 eV, HSE06 missed 14 measured band gaps by 0.4 eV on average, nearly always too narrow, and 28 edges of absorption by as much, either way."}}, "run_times": {"this_property": ["HSE06 single point with band energies (36 atoms, 12 k-points, bands at 7 k-points): 48 s on 16 vCPUs (AMD EPYC).", "r²SCAN+SOC single point with band energies (36 atoms, 18 k-points, with a search for the band edges over many further k-points): 22 s on 16 vCPUs (AMD EPYC).", "Together these used 19 vCPU-minutes.", "Of these, the runs added for a study of the band edges with spin–orbit coupling (methods run: r²SCAN+SOC) used 5.9 vCPU-minutes.", "A calculation may also rest on runs that weren't added for it."]}}